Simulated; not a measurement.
{"material": "amorphous Si₅₆Mg₄₄ oxynitride with 21% N", "family": "silicate glasses and oxynitrides", "design": {"base": "Si", "second": "Mg", "second_percent": 44, "third": null, "third_percent": 0, "fourth": null, "fourth_percent": 0, "nitrogen": 21}, "nominal_atomic_percent": {"Mg": 18.24, "N": 12.29, "O": 46.24, "Si": 23.22}, "method": "One cell of this glass, which learned potentials quenched from the melt and DFT then relaxed. One cell's values scatter about the glass's. Springs kept the hot anions from pairing. So fast a quench leaves more disorder than a real glass has, and the composition may really crystallise or unmix. VASP then calculated the cells in r²SCAN+rVV10 at one k-point, without spin. A cell counts as relaxed if no force is over 0.15 eV/Å. A learned potential proposes how the ions follow a strain or a field, and directions in which it slides are pinned. That can leave one cell's modulus a fifth too high. The moduli are Voigt's averages, an upper bound. Neighbours are counted within 1.32 times the cation's usual distance to its three nearest anions, and their means are over the cations. The mean bond length averages each kind of bond's median. The formation energy is from the elements' crystals and molecules, whose runs had their own cutoff and k-meshes, with no correction. The electrons' responses are plain r²SCAN's. The spectrum is of independent electrons on a finer mesh, with the empty bands raised by HSE06's shift. Tauc's line is fitted where α is 30,000 to 200,000 per cm, and no gap is given where it ends well below the cells' lowest transitions. The index is at 633 nm, from ε∞ in a finite field, with that spectrum's dispersion.", "check_against_measurements": {"summary": "Against measurements on dense films and bulk glasses of oxides and oxynitrides, this method's mean error, and its root-mean-square error in a change, were: density 1% low and 5% (45 cases); Young's modulus 18% low and 21% (29 cases); index 1% high and 3% (34 cases); dielectric constant κ 3% low and 37% (76 cases); Tauc gap 13% low and 23% (31 cases, and 1 with no value). Over amorphous materials of all sorts, they were 1% high and 2% for 50 bond lengths, and 1% high and 13% for 53 coordination numbers. No formation energy or thermal conductivity was compared.", "properties": {"density": {"bar": "met", "least_change_taken_as_resolved": "12%"}, "Young's modulus": {"bar": "missed, with an error in a change of 21% (23% among films), against a bar of 11% and 64% for predicting no change", "least_change_taken_as_resolved": "26%"}, "refractive index": {"bar": "missed, with an error in a change of 4.1% among films, against a bar of 3.5% and 19% for predicting no change", "least_change_taken_as_resolved": "7%"}, "dielectric constant κ": {"bar": "missed, with an error in a change of 37% (45% among films), against a bar of 15% and 90% for predicting no change", "least_change_taken_as_resolved": "45%"}, "Tauc gap": {"bar": "missed, with an error in a change of 23%, against a bar of 9% and 39% for predicting no change", "least_change_taken_as_resolved": "26%"}, "mean bond length": {"bar": "missed, with an error in a change of 2.7% among films, against a bar of 2% and 22% for predicting no change", "least_change_taken_as_resolved": "4%"}, "mean coordination number": {"bar": "missed, with an error in a change of 13% (15% among films), against a bar of 10% and 69% for predicting no change", "least_change_taken_as_resolved": "17%"}}}, "atoms_in_the_cell": {"Mg": 18, "N": 12, "O": 44, "Si": 22}, "density_g_per_cm3": 2.855, "youngs_modulus_gpa": 120.406, "mean_coordination": 4.375, "mean_bond_length_angstrom": 1.859, "formation_energy_ev_per_atom": -2.583, "static_dielectric_constant": 8.593, "refractive_index": 1.68, "tauc_gap_ev": 5.737, "bulk_modulus_gpa": 91.5, "shear_modulus_gpa": 47.009, "electronic_dielectric_constant": 2.775, "hse06_gap_between_levels_at_gamma_ev": 4.717, "failures": [], "structure_from_the_learned_potential": {"cubic_cell_side_angstrom": 10.416, "positions_angstrom": {"Mg": [[9.736, 5.694, 7.342], [7.098, 5.62, 8.796], [7.289, 8.169, 6.332], [0.732, 2.22, 3.887], [8.304, 2.672, 8.639], [9.214, 9.674, 4.115], [6.268, 0.374, 10.248], [1.406, 8.324, 8.711], [6.324, 0.726, 6.499], [2.738, 6.448, 5.777], [4.08, 8.199, 0.821], [3.017, 4.882, 3.211], [1.952, 5.576, 0.101], [4.572, 9.409, 4.259], [0.576, 2.116, 0.721], [1.451, 10.178, 5.648], [5.071, 2.142, 1.742], [9.493, 10.271, 9.433]], "N": [[10.008, 1.021, 7.751], [0.527, 4.146, 0.719], [5.59, 9.474, 7.453], [4.222, 3.121, 3.52], [7.865, 2.064, 6.488], [10.369, 6.186, 9.451], [1.608, 1.485, 9.532], [4.376, 1.245, 10.14], [5.144, 5.826, 9.334], [0.274, 8.306, 4.379], [0.666, 6.724, 1.781], [8.911, 5.069, 2.385]], "O": [[3.65, 5.407, 1.265], [5.039, 0.878, 4.991], [5.199, 3.557, 0.268], [8.774, 10.148, 2.375], [2.156, 8.965, 2.743], [5.793, 7.963, 5.019], [2.413, 6.645, 3.864], [8.531, 7.254, 0.816], [1.297, 1.14, 2.227], [8.175, 9.975, 5.905], [6.136, 3.955, 5.585], [10.262, 3.513, 8.636], [2.76, 9.891, 0.583], [8.032, 4.637, 7.295], [9.013, 2.357, 2.72], [6.509, 2.059, 8.929], [3.375, 4.643, 5.973], [4.271, 3.117, 8.037], [10.156, 0.886, 5.039], [2.686, 5.111, 8.478], [3.693, 7.379, 7.394], [8.287, 4.4, 9.904], [2.984, 9.767, 8.414], [0.665, 8.842, 6.965], [8.981, 7.204, 6.26], [5.536, 8.82, 10.13], [7.13, 7.441, 8.205], [0.909, 6.337, 6.382], [6.386, 5.713, 1.241], [2.831, 7.27, 9.809], [2.348, 1.425, 4.802], [4.831, 8.095, 2.673], [9.179, 1.381, 0.296], [1.041, 4.207, 3.294], [6.719, 3.639, 3.08], [6.789, 1.252, 1.499], [3.812, 0.562, 2.805], [3.277, 9.284, 5.79], [7.301, 7.039, 3.18], [1.785, 2.867, 7.165], [0.117, 8.755, 10.163], [8.692, 3.982, 4.805], [5.077, 5.634, 3.809], [7.639, 9.853, 9.18]], "Si": [[1.3, 7.632, 3.218], [0.2, 5.017, 2.152], [9.891, 4.592, 9.875], [2.398, 10.412, 2.097], [3.989, 9.071, 7.232], [8.327, 3.743, 3.243], [5.502, 4.068, 4.107], [5.055, 5.186, 0.464], [0.772, 2.129, 8.23], [5.74, 7.158, 3.625], [3.732, 6.405, 8.731], [9.091, 0.907, 6.319], [0.073, 7.686, 5.949], [2.953, 0.507, 9.677], [7.675, 3.652, 6.06], [6.472, 8.778, 8.799], [7.794, 6.256, 1.851], [8.388, 1.109, 1.719], [3.028, 3.91, 7.33], [3.825, 1.62, 4.216], [5.048, 2.553, 9.337], [10.095, 7.312, 0.328]]}}, "structure_relaxed_by_dft": {"cubic_cell_side_angstrom": 10.388, "positions_angstrom": {"Mg": [[9.747, 5.638, 7.306], [7.098, 5.593, 8.785], [7.255, 8.097, 6.295], [0.71, 2.208, 3.869], [8.316, 2.659, 8.626], [9.163, 9.642, 4.101], [6.274, 0.373, 10.205], [1.363, 8.226, 8.663], [6.304, 0.656, 6.419], [2.77, 6.472, 5.766], [4.074, 8.192, 0.787], [3.008, 4.881, 3.222], [1.956, 5.601, 0.139], [4.48, 9.351, 4.226], [0.576, 2.134, 0.697], [1.42, 10.121, 5.599], [5.057, 2.108, 1.739], [9.492, 10.26, 9.379]], "N": [[9.916, 1.1, 7.727], [0.548, 4.158, 0.737], [5.572, 9.438, 7.43], [4.206, 3.111, 3.525], [7.779, 2.028, 6.408], [10.366, 6.205, 9.443], [1.588, 1.451, 9.48], [4.359, 1.225, 10.095], [5.142, 5.795, 9.331], [0.28, 8.309, 4.401], [0.67, 6.739, 1.796], [8.89, 5.064, 2.393]], "O": [[3.637, 5.387, 1.283], [5.0, 0.824, 4.961], [5.172, 3.526, 0.292], [8.781, 10.118, 2.351], [2.153, 8.986, 2.794], [5.729, 7.937, 5.003], [2.41, 6.643, 3.868], [8.506, 7.251, 0.822], [1.294, 1.166, 2.199], [8.137, 9.916, 5.878], [6.115, 4.01, 5.588], [10.287, 3.549, 8.613], [2.751, 9.847, 0.579], [8.033, 4.581, 7.303], [9.007, 2.352, 2.72], [6.521, 2.076, 8.935], [3.373, 4.648, 5.942], [4.266, 3.09, 7.998], [10.114, 0.873, 5.019], [2.68, 5.083, 8.452], [3.718, 7.336, 7.382], [8.294, 4.398, 9.892], [2.964, 9.706, 8.388], [0.568, 8.886, 6.983], [8.952, 7.13, 6.228], [5.541, 8.804, 10.1], [7.117, 7.403, 8.173], [0.961, 6.403, 6.447], [6.379, 5.675, 1.261], [2.834, 7.249, 9.781], [2.325, 1.382, 4.764], [4.799, 8.071, 2.634], [9.159, 1.406, 0.276], [1.041, 4.208, 3.314], [6.709, 3.624, 3.1], [6.781, 1.249, 1.496], [3.81, 0.581, 2.762], [3.223, 9.204, 5.782], [7.275, 7.04, 3.181], [1.788, 2.854, 7.108], [0.132, 8.761, 10.141], [8.692, 3.968, 4.816], [5.047, 5.62, 3.777], [7.642, 9.83, 9.129]], "Si": [[1.296, 7.635, 3.234], [0.209, 5.023, 2.17], [9.896, 4.607, 9.86], [2.388, 0.012, 2.078], [3.976, 9.028, 7.215], [8.316, 3.738, 3.252], [5.479, 4.063, 4.108], [5.046, 5.153, 0.483], [0.772, 2.137, 8.184], [5.704, 7.141, 3.6], [3.736, 6.365, 8.717], [9.035, 0.903, 6.287], [0.052, 7.695, 5.965], [2.939, 0.48, 9.634], [7.642, 3.63, 6.049], [6.471, 8.753, 8.763], [7.778, 6.244, 1.857], [8.382, 1.114, 1.705], [3.03, 3.897, 7.297], [3.807, 1.608, 4.196], [5.043, 2.539, 9.311], [10.073, 7.325, 0.343]]}}, "run_times": ["melt and quench on the learned potential PET-MAD-S 1.6 (with VASP's single points, to correct its pressure), 6 runs (96 to 99 atoms): 2,886 to 4,764 s each on 4 vCPUs (AMD EPYC, Intel Xeon).", "r²SCAN+rVV10 relaxation in VASP, 6 runs (96 to 99 atoms): 209 to 421 s each on 16 vCPUs (AMD EPYC).", "r²SCAN response to a field in VASP, 4 runs (96 to 99 atoms): 424 to 922 s each on 16 vCPUs (AMD EPYC, Intel Xeon).", "r²SCAN+rVV10 force constants in VASP, 4 runs (96 to 99 atoms): 357 to 419 s each on 16 vCPUs (AMD EPYC, Intel Xeon).", "r²SCAN+rVV10 elastic constants in VASP, 6 runs (96 to 99 atoms): 604 to 929 s each on 16 vCPUs (AMD EPYC).", "HSE06 levels in VASP, 4 runs (96 to 99 atoms): 83 to 136 s each on 16 vCPUs (AMD EPYC).", "r²SCAN optical spectrum in VASP, 4 runs (96 to 99 atoms): 357 to 696 s each on 16 vCPUs (AMD EPYC)."]}